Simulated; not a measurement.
{"formula": "MnSe5", "space_group": "P2/m", "property": "one free layer's structure and bands, and the energy to peel it off the crystal", "method": {"name": "r²SCAN+rVV10, with HSE06 for the gap that is marked so", "program": "dft", "known_error": "Layers with moments or a Hubbard U are all but untested against measurement, and in our tests of r²SCAN+rVV10 on others its exfoliation energies lay within the wide scatter of measurements for three crystals and 35% under the one measurement for a fourth, the gaps of 11 monolayers were on average a fifth narrower than tunnelling spectra give on a substrate (which itself narrows them), and the ionisation energies of three dichalcogenides were within 0.15 eV of the usual values on a substrate, so that with the narrow gaps their affinities came out 0.4 to 0.6 eV too large, while wide-gap BN's ionisation energy was 1.5 eV too small. Those tests were all without HSE06."}, "notes": ["The gap is called direct or indirect in the zone of the layer's magnetic cell.", "X lies along the layer's a, and Y along its b.", "Here k is in the reciprocal vectors of the layer's cell.", "The layer's values leave out spin–orbit coupling.", "The free layer keeps the order of spins that it has within the crystal, and no other was tried.", "The shortest contact between the crystal's layers is Se–Se.", "The layer was relaxed with about 14 Å of vacuum between its images, keeping its symmetry, and wasn't tested for distortions or unstable vibrations. Its cell is converged to about 0.3% by its stress, with any steps made between relaxations in fixed cells.", "The space group and the ground state are the bulk crystal's, as are the sizes of the errors in the later notes, though their warnings about the method hold for the layer too.", "The remaining notes are on the crystal's structure and ground state.", "Without a U, the gap in r²SCAN+rVV10 of a compound with moments on an open d shell can be several times too narrow.", "r²SCAN+rVV10 can choose the wrong magnetic order, or give one to a crystal that really has none."], "caution": "Some of these results are doubtful; see the notes after them.", "structure": {"free_layer": {"layer_group_in_its_standard_setting": "p2/m11", "cell": {"a": 3.603, "b": 12.63, "gamma": 90.0}, "columns": ["element", "x", "y", "height_Å", "moment_within_its_sphere_μB"], "atoms": [["Mn", 0.0, 0.0, 0.0, -3.09], ["Mn", 0.0, 0.5, 0.0, 3.09], ["Se", 0.0, 0.3443, -1.492, -0.08], ["Se", 0.0, 0.8443, -1.492, 0.08], ["Se", 0.5, 0.0753, -1.423, 0.12], ["Se", 0.5, 0.5753, -1.423, -0.12], ["Se", 0.5, 0.25, 0.0, 0.0], ["Se", 0.5, 0.75, 0.0, 0.0], ["Se", 0.5, 0.4247, 1.423, -0.12], ["Se", 0.5, 0.9247, 1.423, 0.12], ["Se", 0.0, 0.1557, 1.492, 0.08], ["Se", 0.0, 0.6557, 1.492, -0.08]], "relaxed_in": "r²SCAN+rVV10"}, "bulk_crystal": {"cell": {"a": 6.347, "b": 3.623, "c": 5.902, "beta": 91}, "sites": [["Mn", "1a", 0, 0, 0], ["Se", "1e", 0.5, 0.5, 0], ["Se", "2m", 0.3161, 0, 0.252], ["Se", "2n", 0.1472, 0.5, 0.7596]], "relaxed_in": "r²SCAN+rVV10", "starting_structure": "a calculated one from the Alexandria database"}}, "values": {"exfoliation_energy_meV_per_Å2": 20.5, "exfoliation_energy_meV_per_atom": 79, "layer_band_gap_eV": 0.67, "layer_gap_is_direct": false, "layer_least_direct_gap_eV": 0.88, "layer_valence_top_at": "a point 0.1 of the way from Γ to X", "layer_conduction_bottom_at": "a point near k = (0.22, 0.5)", "layer_band_gap_hse06_eV": 0.8, "layer_ionisation_energy_eV": 5.7, "layer_electron_affinity_eV": 5.03, "layer_magnetic_order": "antiferromagnetic", "layer_thickness_between_outermost_nuclei_Å": 2.98, "layer_strain_when_freed_percent": -0.5, "layer_spacing_in_the_crystal_Å": 5.9, "shortest_contact_between_layers_Å": 3.56}, "ground_state": {"method": "r²SCAN+rVV10", "program": "dft", "energy_above_hull_meV_per_atom": 102, "magnetic_order": "antiferromagnetic"}, "notes_on_the_results": {"notes": ["Where the edges lie is less sure than the gap, since other valleys may come close.", "In HSE06, by the DFT code, at the same positions and without spin–orbit coupling, the layer's gap is 0.80 eV. The crystal's gap in HSE06 is 0.45 eV.", "The cell given is the layer's magnetic one, with 2 times the area of its chemical cell."]}, "run_times": {"this_property": ["r²SCAN+rVV10 single point, 11 runs (12 atoms, spin-polarised): from 9 s to 18 s (both of those: 189 k-points) on 16 vCPUs (AMD EPYC), summing to 2.5 min.", "r²SCAN+rVV10 relaxation in a fixed cell, 4 runs (12 atoms, 27 k-points, spin-polarised, cell with vacuum, 4 steps): 12 to 16 s each on 16 vCPUs (AMD EPYC), summing to 57 s.", "r²SCAN+rVV10 single point with band energies, 4 runs (12 atoms, 27 k-points, spin-polarised, cell with vacuum): from 12 s (bands at 9 k-points) to 71 s (bands at 92 k-points) on 16 vCPUs, summing to 2.3 min.", "HSE06 single point with band energies, 2 runs (12 atoms, 10 k-points, bands at 8 k-points, spin-polarised, cell with vacuum): 48 to 52 s each on 32 vCPUs (AMD EPYC).", "HSE06 single point with band energies, 2 runs (12 atoms, 24 k-points, bands at 6 k-points, spin-polarised): 31 to 54 s each on 16 vCPUs (AMD EPYC).", "PBEsol+U single point, 12 runs (12 atoms, spin-polarised): from 7 s (12 k-points) to 14 s (4 k-points, cell with vacuum) on 4 vCPUs (AMD EPYC), summing to 2.1 min.", "PBEsol+U search for the lowest filling of the orbitals, 2 runs (12 atoms, spin-polarised, light settings): 7 s (12 k-points) and 9 s (4 k-points, cell with vacuum) on 4 vCPUs (AMD EPYC).", "Together these used 3.0 vCPU-hours."]}}